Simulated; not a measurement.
{"formula": "K2Sm2IrO7", "space_group": "R-3c", "property": "lattice thermal conductivity", "of": {"temperature_K": 300}, "method": {"name": "the phonons' Boltzmann equation with three-phonon, four-phonon and isotope scattering but none by spins, and wave-like tunnelling between branches, on forces from r²SCAN", "program": "Our DFT code, phono3py 4.13 and FourPhonon 1.3, with our own scripts for the force constants", "known_error": "In our test of r²SCAN near 300 K on 44 crystals that are bonded in three dimensions, it lay typically 13% above single crystals' measured values and 50% above polycrystals', and one in ten was off by a factor of 2. None of those was a metal or a magnet, or held hydrogen."}, "notes": ["The crystal is taken as perfectly ordered, and any mixing of its elements on one kind of site, as in a solid solution, would usually lower the conductivity, and greatly if their masses differ widely.", "The conductivity is a mean over directions, for the perfect lattice as it is at 0 K, whether or not that survives to this temperature.", "The force constants were fitted to the forces in 30 randomly displaced supercells, with Born charges found by perturbation theory in our DFT code with PBEsol+U, on the crystal as relaxed in that, with a U of 2.5 eV on Ir.", "The strongest bonds set the cubic forces' share, which says little of a loosely held atom.", "The carriers' medians are weighted by the heat that each mode carries, and that of the free path needn't be the product of the other two. These medians follow whichever modes still carry the heat, so more scattering can raise them.", "Branches are counted from the lowest at each wavevector.", "The phonons' mesh has 243 wavevectors, and a listed mode's share of the heat is that of all its equivalent wavevectors together. The modes nearest Γ also stand for the longer waves that the mesh misses, so their shares, and those of the lowest frequencies, depend on the mesh.", "Tunnelling between branches is in the conductivity, and is left out of the shares of the heat and of the medians.", "The 4f levels of Sm, which scatter phonons and hold heat in a real crystal, are left out.", "An element's sites are numbered in the order in which the structure lists them.", "The heat capacity and the diffusivity too are the vibrations' alone.", "Wavevectors q are in the reciprocal axes of the conventional cell.", "Our tests of these vibrations against measurement had no crystal with a partly filled 4f shell in the core.", "The values leave out spin–orbit coupling.", "The remaining notes are on the crystal's structure and ground state.", "Sm is calculated as trivalent, with its 4f electrons held in the core, so their moment and levels are left out. Its PAW file is pslibrary's, regenerated with an added f projector that was set by agreement with VASP.", "Sm's empty 4f level may really lie below the conduction band, and narrow the gap.", "The ground state's values with spin–orbit coupling are our DFT code's without it, plus the changes that VASP finds in r²SCAN, since our DFT code can't add it with our PAW files that hold 4f electrons in the core.", "The magnetic orders were compared without spin–orbit coupling, which is strong on Ir, and can change which is lowest.", "r²SCAN can choose the wrong magnetic order, or give one to a crystal that really has none."], "caution": "The crystal's structure or ground state is in some doubt; see the notes after the results.", "structure": {"cell": {"a": 5.635, "c": 37.738}, "sites": [["K", "12c", 0, 0, 0.0869], ["Sm", "12c", 0, 0, 0.191], ["Ir", "6b", 0, 0, 0], ["O", "6a", 0, 0, 0.25], ["O", "36f", 0.0121, 0.4226, 0.1938]], "relaxed_in": "r²SCAN", "starting_structure": "a calculated one from the Materials Project"}, "values": {"conductivity_W_per_m_K": 2.8, "conductivity_by_axis_W_per_m_K": {"a": 2.4, "b": 2.4, "c": 3.5}, "isotopically_pure_conductivity_W_per_m_K": 2.8, "conductivity_in_100_nm_grains_W_per_m_K": 2.0, "conductivity_by_axis_within_one_100_nm_grain_W_per_m_K": {"a": 1.7, "b": 1.7, "c": 2.5}, "frequency_below_which_heat_is_carried_in_100_nm_grains_cm-1": {"50%": 53, "90%": 142}, "percent_of_heat_by_the_lowest_three_branches_in_100_nm_grains": 55, "lattice_thermal_diffusivity_mm2_per_s": 1.2, "isochoric_heat_capacity_MJ_per_m3_K": 2.35, "heat_carriers": {"median_free_path_nm": 34, "median_speed_km_per_s": 2.3, "median_lifetime_ps": 12, "percent_of_heat_capacity_that_carries_half_the_heat": 0.5}, "frequency_below_which_heat_is_carried_cm-1": {"50%": 46, "90%": 113}, "percent_of_heat_by_frequency_cm-1": {"0 to 20": 6, "20 to 40": 39, "40 to 60": 31, "60 to 80": 10, "80 to 100": 3, "100 to 120": 2, "120 to 140": 2, "140 to 160": 1, "160 to 180": 1, "over 180": 5}, "percent_of_heat_by_branch": {"1": 23, "2": 23, "3": 17, "4": 7, "5": 16, "6": 1, "7 to 72": 13}, "modes_that_carry_the_most_heat": [{"branch": 3, "at": "q = (1/9, 0, 0)", "equivalent_wavevectors": 6, "frequency_cm-1": 33, "speed_km_per_s": 4.0, "lifetime_ps": 30, "percent_of_heat": 9.1}, {"branch": 1, "at": "q = (1/9, 0, 0)", "equivalent_wavevectors": 6, "frequency_cm-1": 17, "speed_km_per_s": 2.3, "lifetime_ps": 60, "percent_of_heat": 5.9}, {"branch": 5, "at": "q = (0, 1/9, 1)", "equivalent_wavevectors": 6, "frequency_cm-1": 56, "speed_km_per_s": 4.5, "lifetime_ps": 11, "percent_of_heat": 4.5}, {"branch": 2, "at": "q = (1/9, 0, 0)", "equivalent_wavevectors": 6, "frequency_cm-1": 20, "speed_km_per_s": 2.6, "lifetime_ps": 34, "percent_of_heat": 4.4}, {"branch": 5, "at": "q = (1/9, 0, 1)", "equivalent_wavevectors": 6, "frequency_cm-1": 56, "speed_km_per_s": 4.4, "lifetime_ps": 9.9, "percent_of_heat": 3.7}, {"branch": 2, "at": "q = (0, 1/9, 1)", "equivalent_wavevectors": 6, "frequency_cm-1": 30, "speed_km_per_s": 2.5, "lifetime_ps": 31, "percent_of_heat": 3.7}, {"branch": 2, "at": "q = (1/9, 0, 1)", "equivalent_wavevectors": 6, "frequency_cm-1": 31, "speed_km_per_s": 2.5, "lifetime_ps": 28, "percent_of_heat": 3.5}, {"branch": 1, "at": "q = (1/9, 0, 1)", "equivalent_wavevectors": 6, "frequency_cm-1": 29, "speed_km_per_s": 2.5, "lifetime_ps": 28, "percent_of_heat": 3.4}], "heat_capacity_weighted_anharmonic_linewidth_percent_of_frequency": 3.4, "cubic_forces_at_classical_thermal_displacements_percent_of_harmonic": 16, "four_phonon_percent_of_heat_carrying_phonons_scattering": 9, "tunnelling_percent_of_conductivity": 10}, "ground_state": {"method": "r²SCAN", "program": "our DFT code", "energy_above_hull_meV_per_atom": 0, "magnetic_order_without_4f_moments": "antiferromagnetic"}, "notes_on_the_results": {"notes": ["The forces are those of the antiferromagnetic state that was calculated, at 0 K. Its spins then have less symmetry than the crystal, so the fit averages the force constants over their domains, and misses the harmonic forces by 0.7%. Heat that the spins carry is left out, and so is their scattering of phonons. That scattering would lower the lattice's part, above all where the spins are disordered. In our test at 300 K, MnF₂, MnO and MnTe, and NiO and Fe₂O₃ with a U, came out at 0.7 to 1.4 times their measured conductivities, but Cr₂O₃ at 3.4 times.", "The conductivity would be 9% higher without four-phonon scattering, and 1% lower in the relaxation-time approximation.", "Our own correction for the longest sound waves, which phono3py's mesh samples poorly, gives 17% of the conductivity.", "The grains' walls are taken to scatter every phonon. The conductivity in grains includes 0.28 W/(m K) of tunnelling, which was calculated again with the walls' scattering added to the modes' widths. The values by axis within one grain include tunnelling.", "Tunnelling isn't calculated again for the mean values without four-phonon scattering and with one isotope of each element, but is held at 0.28 W/(m K).", "By the fitted force constants, the lowest optical mode at Γ is 55 cm⁻¹, moving the atoms mostly perpendicular to c, with 48% of its kinetic energy on Sm, 35% on Ir and 15% on O (15% on O2); and the lowest mode of the waves that double the cell, at q = (0, 0, 3/2), is 35 cm⁻¹, moving the atoms mostly perpendicular to c, with 45% of its kinetic energy on Sm, 30% on Ir and 16% on O (14% on O2). Under 40 cm⁻¹ the fit can be off by tens of cm⁻¹, and can hide a weak instability. A mode can be low because its atoms are heavy, so these shares needn't show which atom is held most loosely.", "A separate calculation of its harmonic spectrum, by frozen waves, found no imaginary mode at its own wavevectors.", "The remaining notes are on the crystal's structure and ground state.", "Without a U, the gap in r²SCAN of a compound with moments on an open d shell can be several times too narrow."]}, "run_times": {"this_property": ["Drawing of randomly displaced supercells: 3 s on 4 vCPUs (AMD EPYC).", "Our DFT code, r²SCAN single point, 34 runs (spin-polarised): from 55 s (144 atoms, 3 k-points) to 7.7 min (240 atoms, 12 k-points) on 16 vCPUs (AMD EPYC), summing to 88 min.", "Our DFT code, PBEsol+U single point, 3 runs (48 atoms, spin-polarised): from 27 s (18 k-points) to 79 s (96 k-points) on 16 vCPUs (AMD EPYC), summing to 2.6 min.", "Our DFT code, PBEsol+U relaxation (48 atoms, 30 k-points, spin-polarised, 6 steps): 2.4 min on 16 vCPUs (AMD EPYC).", "Our DFT code, PBEsol+U single point with band energies, 2 runs (48 atoms, 60 k-points, spin-polarised): 79 s (bands at 31 k-points) and 2.5 min (bands at 89 k-points) on 16 vCPUs (AMD EPYC).", "Our DFT code, PBEsol+U DFPT permittivity and Born charges with their ground state (48 atoms, 60 k-points, 160-point k-mesh for the field's response in a reduced basis, spin-polarised): 31 min on 32 vCPUs (Intel Xeon).", "phono3py and FourPhonon, phonon Boltzmann transport with three-phonon scattering and randomly sampled four-phonon processes, after a fit of force constants to given forces (24 atoms, 243 three-phonon q-points): 5.7 min on 16 vCPUs (AMD EPYC).", "Together these used 44 vCPU-hours."]}}